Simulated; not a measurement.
{"formula": "BaMnGaF7", "space_group": "C2/c", "property": "magnetic ordering temperature, exchange couplings and magnons", "method": {"name": "r²SCAN+U (U = 1.7 eV on Mn) fit to collinear orders' energies, with a classical Monte Carlo", "program": "The DFT code and UppASD 6.0.2", "known_error": "On oxides and fluorides with a U it was mostly too low, and came within a quarter of the measured ordering temperature for 7 of 9 in our first test but only 1 of 11 in a second, where it gave 0.1 to 2 times the measured one, and it was far too high for a ferromagnetic iodide."}, "notes": ["These values belong to the calculated collinear order, which may well not be the real one, and another order would have others.", "The couplings are from the energies of collinear orders, with the relaxed crystal held. 13 runs were made, in cells of up to 80 atoms. The k-meshes have 12 to 24 points.", "The model leaves out anisotropy, which can hold a collinear order against a small gain.", "The Curie–Weiss temperature is much rougher than an ordering temperature, and can have the wrong sign where couplings compete.", "A coupling's neighbours are the number of such pairs that an atom of its first site has, on average.", "With the same couplings, quantum spins S would have mean-field and Curie–Weiss temperatures (S + 1)/S times as large as these classical ones.", "With a U the couplings and magnons may still be too strong. Classical spins order too low, which can hide that in the temperature.", "An element's sites are numbered as they come in the structure.", "The remaining notes are on the crystal's structure and ground state.", "In our tests on five chlorides and bromides, the gap in r²SCAN with a U was up to 1.5 eV too narrow. We have tested no fluoride, whose gap may be several eV too narrow.", "r²SCAN+U can choose the wrong magnetic order, or give one to a crystal that really has none."], "caution": "Some of these results are doubtful; see the notes after them.", "values": {"curie_temperature_K": null, "mean_field_temperature_K": 25, "curie_weiss_temperature_K": -25, "model_keeps_the_order": false, "magnon_bandwidth_meV": null, "mean_spins_with_what_they_induce_μB": {"Mn1": 5.0, "Mn2": 5.0}, "chief_couplings": [{"pair": "Mn1–Mn2", "distance_Å": 3.67, "neighbours": 2, "spins": "opposed", "J_meV": -3.17}, {"pair": "Mn1–Mn2", "distance_Å": 6.23, "neighbours": 2, "spins": "opposed", "J_meV": -0.01}, {"pair": "Mn1–Mn1", "distance_Å": 5.28, "neighbours": 2, "spins": "parallel", "J_meV": -0.03}, {"pair": "Mn1–Mn1", "distance_Å": 7.32, "neighbours": 2, "spins": "parallel", "J_meV": 0.0}, {"pair": "Mn1–Mn1", "distance_Å": 7.38, "neighbours": 2, "spins": "parallel", "J_meV": 0.0}, {"pair": "Mn2–Mn2", "distance_Å": 5.28, "neighbours": 2, "spins": "parallel", "J_meV": 0.0}, {"pair": "Mn2–Mn2", "distance_Å": 7.34, "neighbours": 2, "spins": "parallel", "J_meV": 0.0}]}, "structure": {"cell": {"a": 13.787, "b": 5.285, "c": 14.646, "beta": 91.2}, "sites": [["Ba", "8f", 0.1901, 0.4554, 0.1212], ["Mn", "4a", 0, 0, 0], ["Mn", "4e", 0, 0.9547, 0.25], ["Ga", "8f", 0.1192, 0.4955, 0.8744], ["F", "8f", 0.0059, 0.3892, 0.6586], ["F", "8f", 0.0572, 0.0847, 0.1286], ["F", "8f", 0.0815, 0.3312, 0.4807], ["F", "8f", 0.1201, 0.2209, 0.2976], ["F", "8f", 0.1291, 0.1989, 0.9527], ["F", "8f", 0.1643, 0.2855, 0.7777], ["F", "8f", 0.2483, 0.443, 0.4114]], "relaxed_in": "r²SCAN+U (U = 1.7 eV on Mn)", "starting_structure": "a measured one from the Crystallography Open Database"}, "ground_state": {"method": "r²SCAN+U", "program": "dft", "energy_above_hull_meV_per_atom": 0, "magnetic_order": "ferrimagnetic"}, "notes_on_the_results": {"notes": ["They are fitted to E = −Σ J e·e over pairs of unit vectors, so a positive J favours parallel spins. There are 7 couplings, out to 7.4 Å, which take in those of longer bonds. The fit has no separate term for one bond within that reach. The fit misses the energies by 0.00 meV per spin, where those energies span 6.4 meV per spin.", "All of one atom's couplings add up to: Mn1 +6.30, Mn2 +6.35 meV. In such a sum each counts as positive where it favours this order. In the model, parallel spins lie 6.4 meV per spin above this order, with the structure held.", "Cooled in UppASD, the model ends in a spiral or canted state, 0.01 meV per spin below this order. That gain is 0.3% of the cooled state's energy. In that state the Mn1–Mn1 pairs at 5.28 Å that are parallel in this order have a mean cosine of −0.99, and the Mn1–Mn2 pairs at 6.23 Å that are opposed in this order have a mean cosine of +0.99.", "In a classical Monte Carlo (UppASD) the cooled state orders at 1.5 K, against 25 K in mean field. Since that state isn't the collinear order that was calculated, only the mean-field figure, which is nearly the same for both, is given as a value. Its couplings of over a twentieth of the strongest join the spins only into chains. The Monte Carlo's figure then rests on what little holds the order together, and on the shape of the sample that was simulated, so it isn't given as a value. Whether and where the real crystal orders would also depend on quantum fluctuations and on the anisotropy, which is left out.", "The remaining notes are on the crystal's structure and ground state.", "Its opposed Mn moments are equal, as in an antiferromagnet, and it counts as ferrimagnetic only because no symmetry relates their sites."]}, "run_times": {"this_property": ["r²SCAN+U single point, 13 runs (spin-polarised): from 17 s (40 atoms, 24 k-points) to 70 s (80 atoms, 12 k-points) on 16 vCPUs (AMD EPYC), summing to 7.2 min.", "UppASD, classical Heisenberg Monte Carlo temperature scan with the model's ground state (4 spins and 18 couplings per cell, supercells of some thousands of spins): 51 s on 16 vCPUs (AMD EPYC).", "Together these used 2.2 vCPU-hours."]}}